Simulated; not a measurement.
{"formula": "LaNiPO", "space_group": "P4/nmm", "property": "plasma frequency and Fermi velocity", "method": {"name": "r²SCAN", "program": "The DFT code and BoltzTraP2 26.3.1", "known_error": "In our tests on 28 metals, its plasma frequencies missed the measured ones by 13% in the median and were mostly too high, most of all in the magnets Fe and FeSn, at 1.7 and 2.6 times the measured."}, "notes": ["BoltzTraP2 interpolated the bands from 369 irreducible k-points. The sums over the Fermi surface are at 300 K, without spin–orbit coupling. The plasma frequency is Drude's, unscreened. All electrons are taken to have one mean free path λ, which isn't calculated. Correlations that make electrons heavier are left out."], "values": {"plasma_frequency_eV": 4.01, "rms_fermi_velocity_1e5_m_per_s": 5.54, "resistivity_times_mean_free_path_1e-16_ohm_m2": 17.1, "lowest_plasma_frequency_eV": 0.42, "highest_plasma_frequency_eV": 4.9, "resistivity_times_mean_free_path_along_best_axis_1e-16_ohm_m2": 11.5, "resistivity_times_mean_free_path_along_worst_axis_1e-16_ohm_m2": null}, "structure": {"origin_choice": 2, "cell": {"a": 4.014, "c": 8.228}, "sites": [["La", "2c", 0.25, 0.25, 0.3482], ["Ni", "2a", 0.75, 0.25, 0], ["P", "2c", 0.25, 0.25, 0.8783], ["O", "2b", 0.75, 0.25, 0.5]], "relaxed_in": "r²SCAN", "starting_structure": "a calculated one from the Materials Project"}, "ground_state": {"method": "r²SCAN", "program": "dft", "energy_above_hull_meV_per_atom": 0, "magnetic_order": "none"}, "notes_on_the_results": {"notes": ["The plasma frequency is 4.90 eV in the ab plane and 0.42 along c, with a root mean square of 4.01. On their own k-mesh, these sums have 0.33 states per eV and atom at the Fermi level.", "The resistivity times λ is 11.5 × 10⁻¹⁶ Ω m² in the ab plane and 1600 along c, with a harmonic mean of 17.1. A product of over 999 isn't given as a value, since it is only rough, and the k-mesh's noise can make it far too low."]}, "run_times": {"this_property": ["r²SCAN single point with band energies, 2 runs (8 atoms, 384 k-points): 19 s (bands at 65 k-points) and 22 s (bands at 160 k-points) on 4 vCPUs (AMD EPYC).", "r²SCAN single point with band energies, 3 runs (8 atoms, 384 k-points): from 11 s (bands at 369 k-points) to 13 s (bands at 320 k-points) on 16 vCPUs (AMD EPYC), summing to 36 s.", "BoltzTraP2, band interpolation and Boltzmann transport, 3 runs (8 atoms, 4 bands): from 4 s (65 irreducible k-points) to 5 s (369 irreducible k-points) on 4 vCPUs (AMD EPYC), summing to 13 s.", "Together these used 13 vCPU-minutes."]}}